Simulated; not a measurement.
{"formula": "LiF", "space_group": "Fm-3m", "property": "the electronic permittivity and Born charges in a chosen functional, on the same structure", "method": {"name": "the electrons' response, starting from the crystal as relaxed in r²SCAN", "program": "our DFT code", "settings": {"functional": "hse06"}, "run_in": "HSE06", "as_run": ["Our DFT code calculated the response to a field by perturbation theory in HSE06, on the structure from r²SCAN."], "by_quantity": ["birefringence: HSE06, on the structure from r²SCAN, of the electrons alone, at long wavelengths; in size", "electronic permittivity: HSE06, on the structure from r²SCAN", "refractive index: HSE06, on the structure from r²SCAN, of the electrons alone, at long wavelengths"], "in_general": "Perturbation theory in the chosen functional, with no U, gives the electrons' response to a uniform field, with local fields and exchange and correlation. The structure and magnetic order stay the ground state's, so a difference between functionals is the electrons' alone. Against about 20 crystals' measurements, the mean permittivity in PBEsol was typically 10% high, in r²SCAN 4% high and in HSE06 2% off, more at narrow gaps. Our DFT code, or in a repeat VASP, gives the permittivity and the Born charges, and our own scripts impose the crystal's symmetry and the charges' sum rule, and take square roots for the indices."}, "notes": ["Our DFT code calculated the response to a field by perturbation theory in HSE06, on the structure from r²SCAN."], "values": {"electronic_permittivity_in_HSE06": 1.97, "refractive_index_in_HSE06": 1.402, "birefringence_in_HSE06": 0}, "structure": {"cell": {"a": 3.99}, "sites": [["Li", "4a", 0, 0, 0], ["F", "4b", 0.5, 0.5, 0.5]], "relaxed_in": "r²SCAN", "starting_structure": "a measured one from the Crystallography Open Database"}, "notes_on_the_results": {"notes": ["Electronic permittivity ε∞, with the ions held: 1.97. Well below the gap and above the vibrations, the mean gives a refractive index of 1.402.", "Born charges in e, as means over directions: Li +1.05, F −1.05."]}, "run_times": {"this_calculation": ["Our DFT code, HSE06 single point (2 atoms, 5×5×5 k-mesh): 1 s on 16 vCPUs (Intel Xeon).", "Our DFT code, HSE06 DFPT permittivity and Born charges with their ground state (2 atoms, 5×5×5 k-mesh): 2 s on 16 vCPUs (Intel Xeon).", "Together these used 48 vCPU-seconds."]}}